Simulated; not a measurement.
{"formula": "(NH4)2MoF6", "space_group": "P-3m1", "property": "magnetic ground state among collinear orders", "method": {"name": "r²SCAN+U+rVV10 (U = 2.7 eV on Mo)", "program": "dft", "known_error": "On oxides and halides with a U in our tests, it told rightly whether a magnet has a net moment or is an antiferromagnet in 158 of 184, missed measured ordered moments by 0.3 μB on average, and gave an order to 10 of 11 that really have none. Its competing phases and elements may have used any of our builds. Put on one zero, their energies agreed within 0.13 meV per atom in nine of ten, but about one magnetic run in fifty ended in another state."}, "notes": ["The moments are spins alone, and a site's is that within a sphere whose radius is about 0.4 of its atom's shortest bond. That holds only a third to three quarters of a 4d or 5d ion's spin."], "caution": "Some of these results are doubtful; see the notes after them.", "values": {"magnetic_order": "ferromagnetic", "kind_of_order_is_decided_in_this_method": false, "net_moment_μB_per_formula_unit": 2.0, "magnetisation_T": 0.16, "site_moments_μB": {"Mo": 1.11}, "list_of_orders": [{"order": "spins opposed in none of the Mo–Mo pairs at 4.69 Å and 2/3 at 5.92 Å", "energy_meV_per_magnetic_atom": -0.1}, {"order": "spins opposed in all of the Mo–Mo pairs at 4.69 Å and 2/3 at 5.92 Å", "energy_meV_per_magnetic_atom": -0.1}, {"order": "parallel spins", "energy_meV_per_magnetic_atom": 0}, {"order": "spins opposed in all of the Mo–Mo pairs at 4.69 Å and none at 5.92 Å", "energy_meV_per_magnetic_atom": 0.0}]}, "structure": {"cell": {"a": 5.925, "c": 4.688}, "sites": [["N", "2d", "1/3", "2/3", 0.2958], ["H", "2d", "1/3", "2/3", 0.0777], ["H", "6i", 0.24, 0.76, 0.3726], ["Mo", "1a", 0, 0, 0], ["F", "6i", 0.1568, 0.8432, 0.7597]], "relaxed_in": "r²SCAN+U+rVV10 (U = 2.7 eV on Mo)", "starting_structure": "a calculated one from the Open Quantum Materials Database"}, "ground_state": {"method": "r²SCAN+U+rVV10", "program": "dft", "energy_above_hull_meV_per_atom": 0}, "notes_on_the_results": {"notes": ["By their coarse meshes of k-points, the list's energies can be several meV off.", "The lowest orders that were compared lie within 1 meV per magnetic atom of each other, so in this method the crystal would order only below about 10 K, if at all, unless other pairs of spins couple more strongly.", "The magnetic order is undecided, since the lowest states are too close to rank with confidence. One of them has opposed spins and no net moment, and the values are for another.", "No state is clearly lower than this one, of those found from five collinear starts. The list's distances and energies, per Mo, are from rougher runs with fewer k-points, on the structure relaxed from parallel spins. With the full k-points, and relaxed only where that promised a gain, the best other state lies 0.1 meV per Mo lower. That is so slight that parallel spins are shown by convention. The gap depends on the order: in r²SCAN+U+rVV10 and on the same k-points, another state, with opposed spins and no net moment, has a gap that is 0.07 eV wider. In the rougher runs, an opposed order at −0.1 meV per Mo has a gap in r²SCAN+U+rVV10 that is 0.18 eV wider than parallel spins'. The list leaves out the state without moments, which lies at +2111.", "The electrons with a U may settle in several states, and this is the lowest that a search found in this cell.", "The gap in r²SCAN+U+rVV10 may be too narrow, but a U on Mo or W can also open a gap in a crystal that is really a metal."]}}